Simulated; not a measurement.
{"fragment": "MoO2Cl2", "formula": "MoO2Cl2", "face": "tetragonal MoSi₂(112)", "about": "Part of a network of reactions for the thermal atomic layer deposition of MoSi2 on itself. The slab was cut from the crystal at rev-vdW-DF2's lattice (a = 3.215, c = 7.867 Å), and is 8.3 Å thick, with its lowest 57% of atoms held and Si outermost. In rev-vdW-DF2 it had the lowest surface energy of 19 endings of 9 low-index faces that aren't polar, each in its smallest cell, at chemical potentials midway between those of the film's equilibria with its two neighbouring solids. In rev-vdW-DF2's tests of this slab with Cl, CO and an adatom, a finer k-mesh than the energies' moved an energy of adsorption by up to 0.02 eV (1.8%), a wider cell (where the site was the same) by 0.03 eV (2.3%), and more held layers by 0.09 eV (7.4%), where the percentages are of those energies' mean size. Its outer atoms shift off their symmetric places, in patterns that lie within 0.02 eV a cell of one another. The film is taken to be this form of the crystal, though it may grow in another, or be amorphous.", "method": "Plane-wave PAW DFT. rev-vdW-DF2 made the structures and vibrations, from starts that learned potentials proposed, and r²SCAN+rVV10, optB88-vdW and RPBE are single points on those structures. optB88-vdW is close kin to rev-vdW-DF2, so their agreement shows little, and RPBE has no dispersion, so it binds large fragments too weakly. A star marks what is adsorbed. Each fragment is alone in its cell on a clean face, where a film that grows is crowded and rough. Energies are electronic, with no zero-point energy unless they say so. The slab is Mo24Si60, with its lowest 48 atoms held, in a cell of 1.24 nm² by 25 Å, with a dipole correction. Its k-mesh is 2×2 shifted for structures and 3×3 for energies, which are extrapolated from a Gaussian smearing of 0.2 eV. Each energy had a search for lower electronic states. rev-vdW-DF2's also tested for a magnet, and the other methods have spin only where it found one. Free molecules and solids were relaxed in rev-vdW-DF2 too, in cells and meshes of their own, and each method has one cutoff for them and the slab. Atoms count as bonded within 1.22 times the sum of their covalent radii plus 0.1 Å, and hollows of different stacking aren't told apart. Wavenumbers are with the slab held still, so by the reduced mass the stretch of a bond to one of its atoms is too low, by up to about half where that atom is much the lighter.", "search": "The learned potential PET-MAD relaxed 112 starts, which were made by bringing the free molecule down onto the face, and as that could put its centre on the slab, 72 more that were docked. It then tried 96 changes to the lowest. Another learned potential relaxed 144 more starts. DFT relaxed 5 of the proposed structures.", "known_errors": ["Against 9 binding energies of H, O and small molecules on Ru, Rh and Ir, derived from measurements, the mean absolute error was 0.33 eV (29% of the mean size) in rev-vdW-DF2, 0.49 (43%) in r²SCAN+rVV10, 0.33 (29%) in optB88-vdW and 0.29 (25%) in RPBE. In rev-vdW-DF2, all of them were too strong. RPBE's error is mostly that of NH₃ and two alkanes, which it binds too weakly or not at all. In rev-vdW-DF2, 7 differences between them of over 0.2 eV (0.61 on average) were 25% off, and 100% had the right sign. So rev-vdW-DF2 missed our pass mark (0.2 eV and 25%, with differences under 50% off and 85% right in sign). Trends between faces are barely tested. No measured case had a halogen, a precursor or a large ligand, or was on Mo or a compound.", "In all 26 whole reactions that were checked against tabulated enthalpies (of metal halides, carbonyls and RuO₄), all four methods put the way from the gaseous precursor to the film too far uphill, by a mean 1.6 to 1.9 eV a molecule (47% to 57% of the mean size). Their spread doesn't show this error, and how it's shared among the steps is unknown.", "A random 75 early fragments were searched again, about three times as hard and from another seed. In rev-vdW-DF2 that found a state over 0.1 eV lower (3% of a mean formation energy) in 6 of them, by at most 0.8 eV. The larger ones among them had had about 50 to 65 starts on PET-MAD, where later ones have 112."], "first_starts_that_became_something_else_on_PET-MAD": {"MoO2Cl* + Cl*": 4, "MoO2* + 2 Cl*": 1}, "adsorption_energy_eV": {"reaction": "MoO2Cl2(g) → MoO2Cl2*", "rev-vdW-DF2": -2.96, "r²SCAN+rVV10": -3.25, "optB88-vdW": -3.02, "RPBE": -1.4, "range": "1.85 eV, 70% of their mean size (0.29 eV without RPBE)", "signs": "agree"}, "formation_energy_eV": {"reaction": "Mo(solid) + 2 HCl(g) + 2 H2O(g) → MoO2Cl2* + 3 H2(g)", "rev-vdW-DF2": -3.47, "r²SCAN+rVV10": -3.57, "optB88-vdW": -3.86, "RPBE": -2.14, "range": "1.72 eV, 53% of their mean size (0.39 eV without RPBE)", "signs": "agree"}, "desorption": {"about": "Whole, by detailed balance with an ideal gas, assuming that every collision sticks with no barrier, on 15 sites a nm². It may react sooner. The adsorbate's atoms vibrate harmonically on a rigid slab, with imaginary modes and those under 50 cm⁻¹ raised to that, which understates the entropy of what is loosely bound.", "°C": [200, 300, 400], "rev-vdW-DF2_zero_point_change_on_adsorbing_eV": 0.02, "free_energy_of_adsorption_at_10_Pa_eV": {"rev-vdW-DF2": [-1.53, -1.25, -0.97], "r²SCAN+rVV10": [-1.82, -1.53, -1.25], "optB88-vdW": [-1.59, -1.31, -1.02], "RPBE": [0.03, 0.32, 0.6]}, "log10_rate_constant_per_s": {"rev-vdW-DF2": [-12.6, -7.3, -3.5], "r²SCAN+rVV10": [-15.6, -9.8, -5.7], "optB88-vdW": [-13.2, -7.8, -4.0], "RPBE": [4.1, 6.5, 8.2], "range": [19.7, 16.3, 13.9], "range_without_RPBE": [3.0, 2.5, 2.2]}}, "in_rev-vdW-DF2": {"bonded": "Mo to 1 Mo and 3 Si; O to 1 Si (×2)", "bonds_to_the_slab_Å": {"Mo1–Mo(s)": [2.47], "Mo1–Si(s)": [2.7, 2.79, 3.09], "O4–Si(s)": [1.66], "O5–Si(s)": [1.67]}, "own_bonds_Å": {"Mo1–Cl2": 2.32, "Mo1–Cl3": 2.39, "Mo1–O4": 1.97, "Mo1–O5": 1.95}, "bader_charge_e": -2.06, "bader_charges_e": {"Mo1": 1.57, "Cl2": -0.49, "Cl3": -0.52, "O4": -1.31, "O5": -1.3}, "work_function_eV": {"clean": 4.58, "with_it": 5.21}, "d_band_centre_of_the_bonded_atoms_when_clean_eV": -0.28, "largest_move_of_a_slab_atom_Å": 0.36, "wavenumbers_cm-1": "68 78 88 100 103 176 204 243 270 292 346 498 508 625 650", "poses_and_their_eV_above_it_on_the_structures_mesh": [["Mo to 1 Mo and 3 Si; O to 1 Si (×2)", 0.0], ["Mo to 1 Mo and 3 Si; Cl to 1 Si; O to 1 Si; O to 2 Si", 0.19], ["Mo to 2 Mo and 4 Si; Cl to 1 Si; O to 1 Mo and 1 Si; O to 1 Si", 0.39]], "structure_Å": "Mo1 0.00 0.00 1.41; Cl2 -1.55 1.52 2.26; Cl3 1.61 -1.65 2.06; O4 -1.27 -1.46 1.74; O5 1.50 1.21 1.75; Mo(s) 0.03 -0.07 -1.05; Si(s) -0.82 2.31 -0.48; Si(s) 2.11 1.35 0.20; Si(s) -1.45 -1.89 0.14"}, "doubts": ["Some of these results are doubtful; see the notes after them."], "notes_on_the_results": {"doubts": ["In DFT 1 of its 5 starts didn't stay whole, and the lowest of those became MoOCl2* + O*, so this minimum may be a high and short-lived one, whose energy is no guide to how strongly the face binds it."]}, "run_times": ["a search for a fragment's poses with the learned potential PET-MAD (89 atoms): 1,492 s on 16 vCPUs (AMD EPYC).", "relaxations with a learned potential, and not DFT (89 atoms): 27 s on one shared H100.", "rev-vdW-DF2 relaxation of a slab, 6 runs (84 to 89 atoms): 23 to 403 s each on 16 vCPUs (AMD EPYC).", "rev-vdW-DF2 single point on a slab, with a search for lower electronic states, 3 runs (84 to 89 atoms): 16 to 319 s each on 16 vCPUs (AMD EPYC).", "r²SCAN+rVV10 single point on a slab, with a search for lower electronic states, 2 runs (84 to 89 atoms): 92 to 152 s each on 16 vCPUs (AMD EPYC).", "optB88-vdW single point on a slab, with a search for lower electronic states, 2 runs (84 to 89 atoms): 29 to 51 s each on 16 vCPUs (AMD EPYC).", "RPBE single point on a slab, with a search for lower electronic states, 2 runs (84 to 89 atoms): 41 to 46 s each on 16 vCPUs (AMD EPYC).", "rev-vdW-DF2 force constants of an adsorbate by finite differences in the DFT code (89 atoms): 516 s on 16 vCPUs (AMD EPYC)."]}